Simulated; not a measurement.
{"formula": "Ti4CuZnC2", "space_group": "P-6m2", "property": "electric field gradients and quadrupole couplings", "method": {"name": "r²SCAN", "program": "dft", "known_error": "In our tests on 74 crystals, none a known magnet or with a U, 83 quadrupole couplings lay typically 10% from the measured ones, but small ones can be far off, and in four salts with nearly degenerate d orbitals Fe's Mössbauer splittings were mostly 1.6 to 3 times too large."}, "notes": ["The gradients are for atoms at rest. Vzz is the tensor's principal value of largest size. A coupling is the size of eQVzz/h, for the isotope's tabulated quadrupole moment Q (Stone, IAEA, INDC(NDS)-0833, 2021). A site's number counts its element's sites in the structure's order.", "The gradients are those of the magnetic state, whose order, uneven filling of the orbitals or slight distortion can give a site a gradient or an asymmetry that the structure's symmetry forbids. Where it makes a site's atoms differ, the largest is given. An NQR line leaves out the hyperfine field of that order, which would split it."], "caution": "Some of these results are doubtful; see the notes after them.", "values": {"sites": {"Ti1": {"Vzz_1e21_V_per_m2": 2.76, "asymmetry": 0.0, "isotope": "49Ti", "quadrupole_coupling_size_MHz": 16.5, "highest_NQR_line_MHz": 3.54}, "Ti2": {"Vzz_1e21_V_per_m2": 1.77, "asymmetry": 0.0, "isotope": "49Ti", "quadrupole_coupling_size_MHz": 10.6, "highest_NQR_line_MHz": 2.27}, "Cu": {"Vzz_1e21_V_per_m2": -4.63, "asymmetry": 0.0, "Vzz_axis": "along c", "isotope": "63Cu", "quadrupole_coupling_size_MHz": 24.6, "highest_NQR_line_MHz": 12.3}, "Zn": {"Vzz_1e21_V_per_m2": -10.7, "asymmetry": 0.0, "isotope": "67Zn", "quadrupole_coupling_size_MHz": 31.5, "highest_NQR_line_MHz": 9.45}, "C": {"Vzz_1e21_V_per_m2": 0.16, "asymmetry": 0.0}}}, "structure": {"cell": {"a": 3.028, "c": 13.384}, "sites": [["Ti", "2g", 0, 0, 0.3314], ["Ti", "2h", "1/3", "2/3", 0.1561], ["Cu", "1a", 0, 0, 0], ["Zn", "1d", "1/3", "2/3", 0.5], ["C", "2i", "2/3", "1/3", 0.2453]], "relaxed_in": "r²SCAN", "starting_structure": "a calculated one from the Open Quantum Materials Database"}, "ground_state": {"method": "r²SCAN", "program": "dft", "energy_above_hull_meV_per_atom": 106, "magnetic_order": "ferromagnetic", "kind_of_order_is_decided_in_this_method": false}, "notes_on_the_results": {"notes": ["By Löwdin's projections, Cu's d orbitals hold 9.69 electrons, and dxy + dx²−y² − (dxz + dyz)/2 − dz² is +0.03, with z along the axis of Vzz. These counts move charge from anions to cations, so they compare only between sites with like neighbours, and to about 0.03 electron. A positive imbalance makes Vzz more positive, but uneven p orbitals, which aren't counted, often outweigh it.", "At Ti1, Ti2, Zn and C, a coarser mesh of k-points may change the gradient by up to a quarter, or by 0.04 × 10²¹ V/m² where it is small.", "The remaining notes are on the crystal's structure and ground state.", "The magnetic order is undecided, since the lowest states are too close to rank with confidence. DFT often gives a metal weak moments that the real one lacks, so this one's may not be real."]}, "run_times": {"this_property": ["r²SCAN single point with electric field gradients, 2 runs (8 atoms, spin-polarised): 34 s (2,205 k-points) and 1.7 min (4,374 k-points) on 16 vCPUs.", "r²SCAN single point (8 atoms, 1,024 k-points, spin-polarised): 2.1 min on 4 vCPUs (Intel Xeon).", "Together these used 45 vCPU-minutes."]}}